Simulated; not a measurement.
{"formula": "Ti2Mn4Ge3C3", "space_group": "C2/c", "property": "plasma frequency and Fermi velocity", "method": {"name": "r²SCAN", "program": "The DFT code and BoltzTraP2 26.3.1", "known_error": "In our tests on 28 metals, its plasma frequencies missed the measured ones by 13% in the median and were mostly too high, most of all in the magnets Fe and FeSn, at 1.7 and 2.6 times the measured."}, "notes": ["BoltzTraP2 interpolated the bands from 523 irreducible k-points. The sums over the Fermi surface are at 300 K, without spin–orbit coupling. The plasma frequency is Drude's, unscreened. All electrons are taken to have one mean free path λ, which isn't calculated. Correlations that make electrons heavier are left out.", "These are the figures of the magnetic order that is given, and can change much with that order.", "The remaining notes are on the crystal's structure and ground state.", "r²SCAN can give a metal moments that are too large, or that the real one lacks, and can choose the wrong order."], "values": {"plasma_frequency_eV": 2.05, "rms_fermi_velocity_1e5_m_per_s": 2.73, "resistivity_times_mean_free_path_1e-16_ohm_m2": 34.4, "lowest_plasma_frequency_eV": 1.96, "highest_plasma_frequency_eV": 2.17, "resistivity_times_mean_free_path_along_best_axis_1e-16_ohm_m2": 30.5, "resistivity_times_mean_free_path_along_worst_axis_1e-16_ohm_m2": 36.9}, "structure": {"cell": {"a": 9.109, "b": 5.17, "c": 12.853, "beta": 103.81}, "sites": [["Ti", "8f", 0.0521, 0.0838, 0.9072], ["Mn", "8f", 0.1145, 0.4183, 0.0879], ["Mn", "8f", 0.2197, 0.4172, 0.4125], ["Ge", "4e", 0, 0.5587, 0.25], ["Ge", "8f", 0.1787, 0.0923, 0.2504], ["C", "4c", 0.25, 0.25, 0], ["C", "8f", 0.0827, 0.2488, 0.4998]], "relaxed_in": "r²SCAN", "starting_structure": "a calculated one from the Open Quantum Materials Database"}, "ground_state": {"method": "r²SCAN", "program": "dft", "energy_above_hull_meV_per_atom": 102, "magnetic_order": "antiferromagnetic"}, "notes_on_the_results": {"notes": ["The plasma frequency is 2.17 eV at 15° from [101], 2.01 along b and 1.96 at 5° from [10−1], with a root mean square of 2.05. On their own k-mesh, these sums have 0.27 states per eV and atom at the Fermi level.", "The resistivity times λ is 30.5 × 10⁻¹⁶ Ω m² at 11° from [101], 36.6 along b and 36.9 at 8° from [10−1], with a harmonic mean of 34.4."]}, "run_times": {"this_property": ["r²SCAN single point with band energies, 6 runs (24 atoms, 300 k-points, spin-polarised): from 84 s (bands at 82 k-points) to 7.6 min (bands at 320 k-points) on 16 vCPUs, summing to 23 min.", "BoltzTraP2, band interpolation and Boltzmann transport, 3 runs (24 atoms, 16 bands): from 4 s (82 irreducible k-points) to 4 s (523 irreducible k-points) on 4 vCPUs (AMD EPYC), summing to 12 s.", "Together these used 6.3 vCPU-hours."]}}